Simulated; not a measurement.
{"formula": "C10H8F5O4Re", "space_group": "P-1", "property": "refractive index and optical absorption", "method": {"name": "r²SCAN+rVV10 by independent particles, moved to HSE06's gap, without excitons, local fields, phonons or spin–orbit coupling", "program": "dft", "known_error": "In our tests on three crystals of molecules or rare-gas atoms the refractive index was 6 to 9% too high, partly because their relaxed cells are denser than the measured ones."}, "notes": ["If p, d or f levels of Re form a band edge, spin–orbit coupling mixes them, which can brighten a weak or forbidden transition, though not one that parity forbids, and can shrink the spread between polarisations.", "The onsets rest on HSE06's gap, which is too narrow in such crystals, and leave out excitons, which lower a real edge and so take back much of that error, or reverse it. In our two tests, that gap lay 0.3 and 0.4 eV above the measured edge of absorption.", "Coordinates of k are in the reciprocal axes of the conventional cell.", "The remaining notes are on the crystal's structure and ground state.", "In a crystal of molecules, the gap in r²SCAN+rVV10 was typically 35 to 45% narrower than by G₀W₀ in our tests."], "caution": "Some of these results are doubtful; see the notes after them.", "values": {"refractive_index_at_long_wavelengths": 1.8, "electronic_permittivity": 3.25, "refractive_index_at_589_nm": 1.86, "refractive_index_at_589_nm_by_polarisation": {"at 42° from a": 1.7, "at 36° from b": 1.91, "at 48° from c": 1.95}, "birefringence_at_long_wavelengths": 0.209, "birefringence_at_589_nm": 0.246, "abbe_number": 18, "onset_of_direct_absorption_at_1_per_μm_eV": 3.33, "onset_above_band_gap_eV": 0.03, "onset_of_direct_absorption_at_10_per_μm_eV": 3.59, "direct_absorption_at_589_nm_per_μm": 0, "efficiency_of_an_ideal_solar_cell_0.5_μm_thick_by_direct_absorption_percent": 1.8}, "structure": {"cell": {"a": 6.496, "b": 9.313, "c": 9.881, "alpha": 71.57, "beta": 83.46, "gamma": 80.26}, "sites": [["Re", "2i", 0.0467, 0.0869, 0.3368], ["H", "2i", 0.0391, 0.4668, 0.6898], ["H", "2i", 0.1469, 0.795, 0.22], ["H", "2i", 0.1462, 0.306, 0.8268], ["H", "2i", 0.1251, 0.6937, 0.4067], ["H", "2i", 0.2715, 0.3871, 0.5062], ["H", "2i", 0.3798, 0.1173, 0.5404], ["H", "2i", 0.4041, 0.0811, 0.7264], ["H", "2i", 0.4411, 0.3472, 0.6457], ["C", "2i", 0.0391, 0.7505, 0.3106], ["C", "2i", 0.1072, 0.347, 0.7152], ["C", "2i", 0.2347, 0.8038, 0.7695], ["C", "2i", 0.2892, 0.8356, 0.8883], ["C", "2i", 0.2991, 0.3196, 0.6167], ["C", "2i", 0.3155, 0.1505, 0.6346], ["C", "2i", 0.3665, 0.6882, 0.7289], ["C", "2i", 0.4035, 0.3516, 0.0854], ["C", "2i", 0.4578, 0.3908, 0.1995], ["C", "2i", 0.4675, 0.7613, 0.9598], ["O", "2i", 0.0994, 0.1181, 0.6644], ["O", "2i", 0.1041, 0.2542, 0.3467], ["O", "2i", 0.178, 0.9426, 0.4843], ["O", "2i", 0.1875, 0.0629, 0.188], ["F", "2i", 0.1726, 0.9418, 0.9391], ["F", "2i", 0.2299, 0.4222, 0.0203], ["F", "2i", 0.3259, 0.6445, 0.6193], ["F", "2i", 0.342, 0.5062, 0.2378], ["F", "2i", 0.4841, 0.201, 0.9296]], "relaxed_in": "r²SCAN+rVV10", "starting_structure": "a measured one from the Crystallography Open Database"}, "ground_state": {"method": "r²SCAN+rVV10", "program": "dft", "energy_above_hull_meV_per_atom": 353, "magnetic_order": "none"}, "notes_on_the_results": {"notes": ["Every transition is moved up by 0.91 eV, which makes the least direct gap 3.33 eV, as in HSE06. The band gap in HSE06 is 3.30 eV, and without phonons nothing is absorbed between the two.", "The transition across r²SCAN+rVV10's least direct gap, at a point near k = (0.43, 0.1, 0.35), is forbidden or nearly so: its Kane energy 2|p|²/m is under 0.01 eV. The first transition at that point whose mean Kane energy is 1 eV or more lies 2.41 eV higher.", "Some polarisation reaches 1 per μm at 3.33 eV, and at 3.61 eV all of them do, a spread of 0.28 eV. The first polarisation lies at 27° from b and the last at 39° from c, 56° apart. In between, the strongest absorption falls back to 1.2 per μm, at 3.45 eV.", "Up to 10 eV, the mean ε₂, smoothed by 0.1 eV, has 5 peaks, of which the lowest in energy and the most prominent are 1.3 at 3.9 eV, 1.6 at 4.9 eV, 4.9 at 6.1 eV and 1.4 at 9.0 eV.", "Spin–orbit coupling, which is left out, narrows the least direct gap by 0.05 eV, and may move the onsets by as much.", "The remaining notes are on the crystal's structure and ground state.", "Its volume ends 6% smaller than in the measured structure from which it began. The calculation leaves out thermal and zero-point expansion."]}, "run_times": {"this_property": ["HSE06 single point with band energies (56 atoms, 18 k-points, bands at 8 k-points): 66 s on 32 vCPUs (Intel Xeon).", "r²SCAN+rVV10 single point with independent-particle optics (56 atoms, 36 k-points, 18-point k-mesh for the optics, 267 bands, k·p interpolation between the k-points): 47 s on 16 vCPUs (AMD EPYC).", "r²SCAN+rVV10 single point with independent-particle optics (56 atoms, 36 k-points, 1 k-point for the optics, 83 empty bands): 84 s on 16 vCPUs (Intel Xeon).", "Together these used 70 vCPU-minutes."]}}